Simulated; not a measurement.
{"series": "dissociative adsorption, as the crystal changes (reaction: Al(CH₃)₃(g) → Al(CH₃)₂* + CH₃*; face: (111)-2×2 with adatoms; cover of the other sites: none; site: an adatom and the nearest rest atom)", "what_changes": "the crystal", "about": "These values are gathered from the members' own records, and the series may have further members that aren't given here. A pair of members is compared in the methods that have both. The methods disagree on it if two put it in opposite orders, each by more than any stated margin, and it's otherwise too close to tell if one is within that margin. Signs are counted likewise. A percentage is null where the mean size is within the margin. Agreement between methods doesn't show that they're right.", "quantities": [{"quantity": "the barrier from the lowest earlier minimum on the surface to the saddle, in eV", "methods_and_checks": ["Plane-wave PAW DFT on slabs in the DFT code, with no zero-point terms. A learned potential proposed the structures, r²SCAN+rVV10 converged them, and any other method is a single point on those. This sort of step missed our check against measurements. Against 3 measured activation energies of hydrides' and HCl's sticking on Si(001) and Ge(001), with zero-point terms added and the lowest of our mechanisms for each, r²SCAN+rVV10 was off by 0.33 eV on average (98% of their mean size), and too low in each. On the same structures the error was 0.26 eV (77%) in HSE06-D3(BJ), 0.21 eV (62%) in rev-vdW-DF2, 0.19 eV (57%) in RPBE. An apparent activation energy of sticking is only a rough measure of the saddle's energy from the gas. RPBE has no dispersion term, so can put a state that dispersion binds, as it does a large adsorbed molecule, far too high. The methods' agreement is therefore also counted without it."], "members": [{"member": "Ge, at an adatom and the nearest rest atom (bare Ge and bare Ge)", "note": "Its own record lists a doubt. In its lowest product a bond of the surface's own has opened. Its reaction energy is for the product in which Al(CH₃)₂ goes to the Ge adatom and CH₃ to the Ge rest atom, and its other values are for a path on which Al(CH₃)₂ goes to the Ge rest atom and CH₃ to the Ge adatom.", "r²SCAN+rVV10": 0.36, "HSE06-D3(BJ)": 0.31, "rev-vdW-DF2": 0.42, "RPBE": 0.48}, {"member": "Si, at an adatom and the nearest rest atom (bare Si and bare Si)", "note": "Its reaction energy is for the product in which Al(CH₃)₂ goes to the Si adatom and CH₃ to the Si rest atom, and its other values are for a path on which Al(CH₃)₂ goes to the Si rest atom and CH₃ to the Si adatom.", "r²SCAN+rVV10": 0.2, "HSE06-D3(BJ)": 0.18, "rev-vdW-DF2": 0.23, "RPBE": 0.21}], "agreement": {"margin": 0.03, "all methods but RPBE": {"on_each_member's_sign": {"agree": 2, "disagree": 0}, "on_each_pair's_order": {"agree": 1, "disagree": 0}}, "all methods": {"on_each_member's_sign": {"agree": 2, "disagree": 0}, "on_each_pair's_order": {"agree": 1, "disagree": 0}}, "HSE06-D3(BJ) against r²SCAN+rVV10": {"on_each_member's_sign": {"agree": 2, "disagree": 0}, "on_each_pair's_order": {"agree": 1, "disagree": 0}, "mean_difference": -0.035, "mean_absolute_difference_as_percent_of_the_mean_size": 12.5, "mean_absolute_difference_in_changes_between_members_as_percent_of_their_mean_size": 18.7}, "rev-vdW-DF2 against r²SCAN+rVV10": {"on_each_member's_sign": {"agree": 2, "disagree": 0}, "on_each_pair's_order": {"agree": 1, "disagree": 0}, "mean_difference": 0.045, "mean_absolute_difference_as_percent_of_the_mean_size": 16.1, "mean_absolute_difference_in_changes_between_members_as_percent_of_their_mean_size": 18.8}, "RPBE against r²SCAN+rVV10": {"on_each_member's_sign": {"agree": 2, "disagree": 0}, "on_each_pair's_order": {"agree": 1, "disagree": 0}, "mean_difference": 0.065, "mean_absolute_difference_as_percent_of_the_mean_size": 23.2, "mean_absolute_difference_in_changes_between_members_as_percent_of_their_mean_size": 68.8}}}, {"quantity": "the largest rise on the whole way from the reactants to the products, any desorption included, in eV", "methods_and_checks": ["Plane-wave PAW DFT on slabs in the DFT code, with no zero-point terms. A learned potential proposed the structures, r²SCAN+rVV10 converged them, and any other method is a single point on those. This sort of step missed our check against measurements. Against 3 measured activation energies of hydrides' and HCl's sticking on Si(001) and Ge(001), with zero-point terms added and the lowest of our mechanisms for each, r²SCAN+rVV10 was off by 0.33 eV on average (98% of their mean size), and too low in each. On the same structures the error was 0.26 eV (77%) in HSE06-D3(BJ), 0.21 eV (62%) in rev-vdW-DF2, 0.19 eV (57%) in RPBE. An apparent activation energy of sticking is only a rough measure of the saddle's energy from the gas. RPBE has no dispersion term, so can put a state that dispersion binds, as it does a large adsorbed molecule, far too high. The methods' agreement is therefore also counted without it."], "members": [{"member": "Ge, at an adatom and the nearest rest atom (bare Ge and bare Ge)", "note": "Its own record lists a doubt. In its lowest product a bond of the surface's own has opened. Its reaction energy is for the product in which Al(CH₃)₂ goes to the Ge adatom and CH₃ to the Ge rest atom, and its other values are for a path on which Al(CH₃)₂ goes to the Ge rest atom and CH₃ to the Ge adatom.", "r²SCAN+rVV10": 0.36, "HSE06-D3(BJ)": 0.31, "rev-vdW-DF2": 0.42, "RPBE": 0.48}, {"member": "Si, at an adatom and the nearest rest atom (bare Si and bare Si)", "note": "Its reaction energy is for the product in which Al(CH₃)₂ goes to the Si adatom and CH₃ to the Si rest atom, and its other values are for a path on which Al(CH₃)₂ goes to the Si rest atom and CH₃ to the Si adatom.", "r²SCAN+rVV10": 0.2, "HSE06-D3(BJ)": 0.18, "rev-vdW-DF2": 0.23, "RPBE": 0.21}], "agreement": {"margin": 0.03, "all methods but RPBE": {"on_each_member's_sign": {"agree": 2, "disagree": 0}, "on_each_pair's_order": {"agree": 1, "disagree": 0}}, "all methods": {"on_each_member's_sign": {"agree": 2, "disagree": 0}, "on_each_pair's_order": {"agree": 1, "disagree": 0}}, "HSE06-D3(BJ) against r²SCAN+rVV10": {"on_each_member's_sign": {"agree": 2, "disagree": 0}, "on_each_pair's_order": {"agree": 1, "disagree": 0}, "mean_difference": -0.035, "mean_absolute_difference_as_percent_of_the_mean_size": 12.5, "mean_absolute_difference_in_changes_between_members_as_percent_of_their_mean_size": 18.7}, "rev-vdW-DF2 against r²SCAN+rVV10": {"on_each_member's_sign": {"agree": 2, "disagree": 0}, "on_each_pair's_order": {"agree": 1, "disagree": 0}, "mean_difference": 0.045, "mean_absolute_difference_as_percent_of_the_mean_size": 16.1, "mean_absolute_difference_in_changes_between_members_as_percent_of_their_mean_size": 18.8}, "RPBE against r²SCAN+rVV10": {"on_each_member's_sign": {"agree": 2, "disagree": 0}, "on_each_pair's_order": {"agree": 1, "disagree": 0}, "mean_difference": 0.065, "mean_absolute_difference_as_percent_of_the_mean_size": 23.2, "mean_absolute_difference_in_changes_between_members_as_percent_of_their_mean_size": 68.8}}}, {"quantity": "the saddle's energy from the gas, in eV", "methods_and_checks": ["Plane-wave PAW DFT on slabs in the DFT code, with no zero-point terms. A learned potential proposed the structures, r²SCAN+rVV10 converged them, and any other method is a single point on those. This sort of step missed our check against measurements. Against 3 measured activation energies of hydrides' and HCl's sticking on Si(001) and Ge(001), with zero-point terms added and the lowest of our mechanisms for each, r²SCAN+rVV10 was off by 0.33 eV on average (98% of their mean size), and too low in each. On the same structures the error was 0.26 eV (77%) in HSE06-D3(BJ), 0.21 eV (62%) in rev-vdW-DF2, 0.19 eV (57%) in RPBE. An apparent activation energy of sticking is only a rough measure of the saddle's energy from the gas. RPBE has no dispersion term, so can put a state that dispersion binds, as it does a large adsorbed molecule, far too high. The methods' agreement is therefore also counted without it."], "members": [{"member": "Ge, at an adatom and the nearest rest atom (bare Ge and bare Ge)", "note": "Its own record lists a doubt. In its lowest product a bond of the surface's own has opened. Its reaction energy is for the product in which Al(CH₃)₂ goes to the Ge adatom and CH₃ to the Ge rest atom, and its other values are for a path on which Al(CH₃)₂ goes to the Ge rest atom and CH₃ to the Ge adatom.", "r²SCAN+rVV10": -0.61, "HSE06-D3(BJ)": -0.79, "rev-vdW-DF2": -0.38, "RPBE": 0.39}, {"member": "Si, at an adatom and the nearest rest atom (bare Si and bare Si)", "note": "Its reaction energy is for the product in which Al(CH₃)₂ goes to the Si adatom and CH₃ to the Si rest atom, and its other values are for a path on which Al(CH₃)₂ goes to the Si rest atom and CH₃ to the Si adatom.", "r²SCAN+rVV10": -0.95, "HSE06-D3(BJ)": -1.09, "rev-vdW-DF2": -0.84, "RPBE": -0.09}], "agreement": {"margin": 0.03, "all methods but RPBE": {"on_each_member's_sign": {"agree": 2, "disagree": 0}, "on_each_pair's_order": {"agree": 1, "disagree": 0}}, "all methods": {"on_each_member's_sign": {"agree": 1, "disagree": 1}, "on_each_pair's_order": {"agree": 1, "disagree": 0}}, "HSE06-D3(BJ) against r²SCAN+rVV10": {"on_each_member's_sign": {"agree": 2, "disagree": 0}, "on_each_pair's_order": {"agree": 1, "disagree": 0}, "mean_difference": -0.16, "mean_absolute_difference_as_percent_of_the_mean_size": 20.5, "mean_absolute_difference_in_changes_between_members_as_percent_of_their_mean_size": 11.8}, "rev-vdW-DF2 against r²SCAN+rVV10": {"on_each_member's_sign": {"agree": 2, "disagree": 0}, "on_each_pair's_order": {"agree": 1, "disagree": 0}, "mean_difference": 0.17, "mean_absolute_difference_as_percent_of_the_mean_size": 21.8, "mean_absolute_difference_in_changes_between_members_as_percent_of_their_mean_size": 35.3}, "RPBE against r²SCAN+rVV10": {"on_each_member's_sign": {"agree": 1, "disagree": 1}, "on_each_pair's_order": {"agree": 1, "disagree": 0}, "mean_difference": 0.93, "mean_absolute_difference_as_percent_of_the_mean_size": 119.2, "mean_absolute_difference_in_changes_between_members_as_percent_of_their_mean_size": 41.2}}}, {"quantity": "the adsorption energy, in eV", "methods_and_checks": ["Plane-wave PAW DFT on slabs in the DFT code, with no zero-point terms. A learned potential proposed the structures, r²SCAN+rVV10 converged them, and any other method is a single point on those. This sort of step missed our check against measurements. Against 3 measured activation energies of hydrides' and HCl's sticking on Si(001) and Ge(001), with zero-point terms added and the lowest of our mechanisms for each, r²SCAN+rVV10 was off by 0.33 eV on average (98% of their mean size), and too low in each. On the same structures the error was 0.26 eV (77%) in HSE06-D3(BJ), 0.21 eV (62%) in rev-vdW-DF2, 0.19 eV (57%) in RPBE. An apparent activation energy of sticking is only a rough measure of the saddle's energy from the gas. RPBE has no dispersion term, so can put a state that dispersion binds, as it does a large adsorbed molecule, far too high. The methods' agreement is therefore also counted without it."], "members": [{"member": "Ge, at an adatom and the nearest rest atom (bare Ge and bare Ge)", "note": "Its own record lists a doubt. In its lowest product a bond of the surface's own has opened. Its reaction energy is for the product in which Al(CH₃)₂ goes to the Ge adatom and CH₃ to the Ge rest atom, and its other values are for a path on which Al(CH₃)₂ goes to the Ge rest atom and CH₃ to the Ge adatom.", "r²SCAN+rVV10": -0.97, "HSE06-D3(BJ)": -1.1, "rev-vdW-DF2": -0.8, "RPBE": -0.09}, {"member": "Si, at an adatom and the nearest rest atom (bare Si and bare Si)", "note": "Its reaction energy is for the product in which Al(CH₃)₂ goes to the Si adatom and CH₃ to the Si rest atom, and its other values are for a path on which Al(CH₃)₂ goes to the Si rest atom and CH₃ to the Si adatom.", "r²SCAN+rVV10": -1.15, "HSE06-D3(BJ)": -1.27, "rev-vdW-DF2": -1.07, "RPBE": -0.3}], "agreement": {"margin": 0.03, "all methods but RPBE": {"on_each_member's_sign": {"agree": 2, "disagree": 0}, "on_each_pair's_order": {"agree": 1, "disagree": 0}}, "all methods": {"on_each_member's_sign": {"agree": 2, "disagree": 0}, "on_each_pair's_order": {"agree": 1, "disagree": 0}}, "HSE06-D3(BJ) against r²SCAN+rVV10": {"on_each_member's_sign": {"agree": 2, "disagree": 0}, "on_each_pair's_order": {"agree": 1, "disagree": 0}, "mean_difference": -0.125, "mean_absolute_difference_as_percent_of_the_mean_size": 11.8, "mean_absolute_difference_in_changes_between_members_as_percent_of_their_mean_size": 5.6}, "rev-vdW-DF2 against r²SCAN+rVV10": {"on_each_member's_sign": {"agree": 2, "disagree": 0}, "on_each_pair's_order": {"agree": 1, "disagree": 0}, "mean_difference": 0.125, "mean_absolute_difference_as_percent_of_the_mean_size": 11.8, "mean_absolute_difference_in_changes_between_members_as_percent_of_their_mean_size": 50.0}, "RPBE against r²SCAN+rVV10": {"on_each_member's_sign": {"agree": 2, "disagree": 0}, "on_each_pair's_order": {"agree": 1, "disagree": 0}, "mean_difference": 0.865, "mean_absolute_difference_as_percent_of_the_mean_size": 81.6, "mean_absolute_difference_in_changes_between_members_as_percent_of_their_mean_size": 16.7}}}, {"quantity": "the reaction energy, in eV", "methods_and_checks": ["Plane-wave PAW DFT on slabs in the DFT code, with no zero-point terms. A learned potential proposed the structures, r²SCAN+rVV10 converged them, and any other method is a single point on those. This sort of step missed our check against measurements. Against 3 measured activation energies of hydrides' and HCl's sticking on Si(001) and Ge(001), with zero-point terms added and the lowest of our mechanisms for each, r²SCAN+rVV10 was off by 0.33 eV on average (98% of their mean size), and too low in each. On the same structures the error was 0.26 eV (77%) in HSE06-D3(BJ), 0.21 eV (62%) in rev-vdW-DF2, 0.19 eV (57%) in RPBE. An apparent activation energy of sticking is only a rough measure of the saddle's energy from the gas. RPBE has no dispersion term, so can put a state that dispersion binds, as it does a large adsorbed molecule, far too high. The methods' agreement is therefore also counted without it."], "members": [{"member": "Ge, at an adatom and the nearest rest atom (bare Ge and bare Ge)", "note": "Its own record lists a doubt. In its lowest product a bond of the surface's own has opened. Its reaction energy is for the product in which Al(CH₃)₂ goes to the Ge adatom and CH₃ to the Ge rest atom, and its other values are for a path on which Al(CH₃)₂ goes to the Ge rest atom and CH₃ to the Ge adatom.", "r²SCAN+rVV10": -1.67, "HSE06-D3(BJ)": -1.89, "rev-vdW-DF2": -1.23, "RPBE": -0.49}, {"member": "Si, at an adatom and the nearest rest atom (bare Si and bare Si)", "note": "Its reaction energy is for the product in which Al(CH₃)₂ goes to the Si adatom and CH₃ to the Si rest atom, and its other values are for a path on which Al(CH₃)₂ goes to the Si rest atom and CH₃ to the Si adatom.", "r²SCAN+rVV10": -2.38, "HSE06-D3(BJ)": -2.61, "rev-vdW-DF2": -2.18, "RPBE": -1.45}], "agreement": {"margin": 0.03, "all methods but RPBE": {"on_each_member's_sign": {"agree": 2, "disagree": 0}, "on_each_pair's_order": {"agree": 1, "disagree": 0}}, "all methods": {"on_each_member's_sign": {"agree": 2, "disagree": 0}, "on_each_pair's_order": {"agree": 1, "disagree": 0}}, "HSE06-D3(BJ) against r²SCAN+rVV10": {"on_each_member's_sign": {"agree": 2, "disagree": 0}, "on_each_pair's_order": {"agree": 1, "disagree": 0}, "mean_difference": -0.225, "mean_absolute_difference_as_percent_of_the_mean_size": 11.1, "mean_absolute_difference_in_changes_between_members_as_percent_of_their_mean_size": 1.4}, "rev-vdW-DF2 against r²SCAN+rVV10": {"on_each_member's_sign": {"agree": 2, "disagree": 0}, "on_each_pair's_order": {"agree": 1, "disagree": 0}, "mean_difference": 0.32, "mean_absolute_difference_as_percent_of_the_mean_size": 15.8, "mean_absolute_difference_in_changes_between_members_as_percent_of_their_mean_size": 33.8}, "RPBE against r²SCAN+rVV10": {"on_each_member's_sign": {"agree": 2, "disagree": 0}, "on_each_pair's_order": {"agree": 1, "disagree": 0}, "mean_difference": 1.05, "mean_absolute_difference_as_percent_of_the_mean_size": 52.1, "mean_absolute_difference_in_changes_between_members_as_percent_of_their_mean_size": 35.2}}}]}